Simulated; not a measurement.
{"formula": "Ba3Au4Zn2In2", "space_group": "P-3m1", "property": "electric field gradients and quadrupole couplings", "method": {"name": "r²SCAN", "program": "dft", "known_error": "These runs use's own PAW data, which differ from the ground state's."}, "notes": ["The gradients are for atoms at rest. Vzz is the tensor's principal value of largest size. A coupling is the size of eQVzz/h, for the isotope's tabulated quadrupole moment Q (Stone, IAEA, INDC(NDS)-0833, 2021). A site's number counts its element's sites in the structure's order.", "Spin–orbit coupling is left out, which can move the gradients at and beside Au and In. In our tests it moved some heavy elements' by next to nothing, and Bi's in Bi₂Se₃ by over half."], "caution": "Some of these results are doubtful; see the notes after them.", "values": {"sites": {"Ba1": {"Vzz_1e21_V_per_m2": -6.64, "asymmetry": 0.0, "isotope": "137Ba", "quadrupole_coupling_size_MHz": 37.9, "highest_NQR_line_MHz": 18.9}, "Ba2": {"Vzz_1e21_V_per_m2": -3.77, "asymmetry": 0.0, "isotope": "137Ba", "quadrupole_coupling_size_MHz": 21.5, "highest_NQR_line_MHz": 10.8}, "Au1": {"Vzz_1e21_V_per_m2": 29.2, "asymmetry": 0.0, "Vzz_axis": "along c", "isotope": "197Au", "quadrupole_coupling_size_MHz": 386, "highest_NQR_line_MHz": 193}, "Au2": {"Vzz_1e21_V_per_m2": 9.95, "asymmetry": 0.0, "Vzz_axis": "along c (towards a neighbouring In)", "isotope": "197Au", "quadrupole_coupling_size_MHz": 132, "highest_NQR_line_MHz": 65.8}, "Zn": {"Vzz_1e21_V_per_m2": 8.44, "asymmetry": 0.0, "isotope": "67Zn", "quadrupole_coupling_size_MHz": 24.9, "highest_NQR_line_MHz": 7.47}, "In": {"Vzz_1e21_V_per_m2": null}}}, "structure": {"cell": {"a": 4.687, "c": 16.503}, "sites": [["Ba", "1a", 0, 0, 0], ["Ba", "2c", 0, 0, 0.2719], ["Au", "2d", "1/3", "2/3", 0.1323], ["Au", "2d", "1/3", "2/3", 0.6037], ["Zn", "2d", "1/3", "2/3", 0.8649], ["In", "2d", "1/3", "2/3", 0.4349]], "relaxed_in": "r²SCAN", "starting_structure": "a calculated one from the Alexandria database"}, "ground_state": {"method": "r²SCAN", "program": "dft", "energy_above_hull_meV_per_atom": 88, "magnetic_order": "none"}, "notes_on_the_results": {"notes": ["In 10²¹ V/m², Vzz comes out as +1.54 (asymmetry 0.00) at In. That isn't given as a value, since it changes much with the k-points.", "At Au2, a coarser mesh of k-points changes the gradient by 6%.", "By Löwdin's projections in the DFT code, Au1's d orbitals hold 9.75 electrons, and dxy + dx²−y² − (dxz + dyz)/2 − dz² is −0.01, with z along the axis of Vzz; Au2's d orbitals hold 9.66 electrons, and dxy + dx²−y² − (dxz + dyz)/2 − dz² is +0.01, with z along the axis of Vzz. These counts move charge from anions to cations, so they compare only between sites with like neighbours, and to about 0.03 electron. A positive imbalance makes Vzz more positive, but uneven p orbitals, which aren't counted, often outweigh it.", "The gradient at Au1 and Au2 is less sure than the known error says. Those of linear gold(I) were 11 to 38% too small, and those of square-planar gold(III) up to 1.9 mm/s off, most of all where the measured one is near zero.", "At Ba1, Ba2 and Zn, a coarser mesh of k-points may change the gradient by up to a quarter, or by 0.04 × 10²¹ V/m² where it is small."]}, "run_times": {"this_property": ["r²SCAN single point with electric field gradients (11 atoms, 784 k-points): 2.0 min on 4 vCPUs (Intel Xeon).", "r²SCAN single point with electric field gradients on a coarser k-mesh as a check (11 atoms, 324 k-points): 54 s on 4 vCPUs (Intel Xeon).", "r²SCAN single point (11 atoms, 324 k-points): 62 s on 4 vCPUs (Intel Xeon).", "Together these used 16 vCPU-minutes."]}}